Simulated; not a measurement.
{"material": "amorphous SiO₂/largely crystalline HfO₂ with an oxide layer of 75% Na and 25% In", "family": "dipole layers between amorphous silica and largely crystalline hafnia", "design": {"dopant": "In", "codopant": "Na", "share": 75}, "added_cations_1e14_per_cm2": {"In": 1.81, "Na": 5.44}, "method": "Learned potentials made this structure. NEP89 quenched the two films, and PET-MAD relaxed them, and then, with every mass set to 25 u, melted the middle of the stack at 5000 K, held it at 3200 K for 4.5 ps, cooled it to 1400 K in 9 ps and then to 100 K, and relaxed it. r²SCAN at 500 eV (PAW, Γ point, dipole correction) then relaxed it for up to 12 steps, towards 0.12 eV/Å. Atoms tagged 0 stayed where the potentials put them, and those tagged 2 moved as one body. The undoped stacks' and crystalline oxides' values were calculated beforehand in the DFT code, with the same PAW files. A threshold shift is the vacuum step of a blank, which is the same stack with a layer of HfO₂, less this stack's.", "check_against_measurements": "This method missed its check: for six elements, differences between mean shifts were 0.32 V off, where 0.25 was allowed and predicting no change gives 0.44. That supports a large change's direction, and not its size. The other quantities are unchecked. No measured shift was compared for In. No measured shift was compared for Na.", "limits": "There is no silicon channel, gate metal or fixed charge, and the layer was put at the interface by hand. The potentials have no explicit long-range electrostatics. PET-MAD's energies favour large dipoles more than r²SCAN's do, so it probably exaggerates differences between layers. The slab's free faces can set its gap. The melt's height is fixed by an assumed volume for each oxide, which the added thickness mostly repeats.", "note": "This is one small glass. Its step scatters from glass to glass by 0.6 to 1.2 V, depending on the layer, so only the mean of many is a prediction. A state's shares are as the DFT code divides it among the atoms, and another division would give other shares.", "zero_of_the_shifts": "The blank only adds HfO₂ to HfO₂, which should shift nothing, yet its vacuum step lies 0.26 ± 0.05 V from that of the stack with no layer, for an unknown cause. So the zero of these shifts is unsure by about that much, and those from the blank were mostly more negative than the measured ones.", "threshold_shift_of_all_cells_V": {"mean": -1.382, "standard_error": 0.087, "cells": 126, "mean_from_the_stack_with_no_layer": -1.115}, "r2SCAN": {"vacuum_step_hafnia_less_silica_eV": -1.235, "slab_gap_eV": 2.915, "highest_filled_state_shares": {"O": 0.93, "Si": 0.04, "Hf": 0.01, "Na": 0.02, "In": 0.0}, "lowest_empty_state_shares": {"O": 0.53, "Si": 0.04, "Hf": 0.09, "Na": 0.03, "In": 0.32}, "threshold_shift_V": -0.595, "largest_force_left_eV_per_angstrom": 0.44, "dopants": {"In": {"effective_coordination_number": 4.9, "oxygen_bond_angstrom": 2.126, "share_of_its_oxygens_on_Si": 0.33, "share_of_its_oxygens_on_Hf": 0.67}, "Na": {"effective_coordination_number": 4.09, "oxygen_bond_angstrom": 2.369, "share_of_its_oxygens_on_Si": 0.83, "share_of_its_oxygens_on_Hf": 0.26}}, "Si_O_Si_bridges": 42, "oxygens_on_one_Si": 12, "O_O_bonds": 0}, "structure_from_the_learned_potentials": {"cell_angstrom": [10.5, 10.5, 28.0], "elements": "O O Si O O Si O O O O Si Si O Si O O Si Si Si O Si O O O Si Si O O O O Si Si O O O O Si O O O O O Si O Si Si O Si O O O O Si O O O O O O O O Si O Si Si Si O O Si O O O O O Hf O O O O O O Hf Hf Hf Hf O Hf Hf O O O O O O O Hf O Hf O O O O O O Hf O Hf Hf O O Hf O Hf O O O O O Hf Hf Hf O O Hf O O O Hf O O O Hf Hf O O Hf O O O O Hf Hf O O O Na Na Na O O O O Na Na Na O In In", "tags": "10011100110111100111001010010100011010000001010000110001011001111111010121122121211112211111222221211221122211222122111111112222111221221211222211111111111111", "positions_angstrom": [[8.841, 3.086, 12.071], [4.109, 6.675, 7.295], [1.584, 4.051, 7.818], [7.553, 7.901, 13.079], [7.124, 6.307, 10.989], [2.796, 2.448, 11.553], [2.352, 7.379, 5.541], [8.678, 5.124, 7.435], [3.205, 1.945, 10.024], [8.968, 3.474, 9.557], [1.629, 8.667, 6.262], [8.029, 6.503, 12.354], [1.028, 8.135, 12.899], [1.246, 9.386, 9.213], [6.752, 10.169, 12.161], [1.655, 8.47, 7.888], [7.398, 9.168, 8.351], [1.467, 8.179, 14.506], [8.06, 9.424, 12.796], [3.945, 4.838, 16.804], [3.836, 0.393, 6.12], [2.869, 3.189, 7.35], [2.414, 4.114, 11.808], [0.127, 3.354, 7.654], [3.894, 4.375, 12.446], [7.943, 5.652, 6.071], [7.91, 9.407, 5.251], [0.221, 0.019, 8.984], [6.96, 10.434, 7.431], [0.775, 8.173, 10.294], [5.672, 6.67, 7.714], [6.789, 10.482, 5.81], [5.194, 10.15, 5.57], [2.758, 9.852, 9.718], [0.625, 9.451, 15.171], [5.534, 3.272, 6.476], [10.478, 8.104, 11.711], [0.074, 8.82, 5.774], [6.182, 8.06, 8.41], [6.534, 6.389, 6.383], [7.602, 4.289, 5.198], [2.514, 9.981, 5.868], [3.943, 3.288, 6.12], [5.2, 0.239, 10.046], [9.007, 8.393, 5.977], [6.684, 0.142, 10.619], [3.984, 0.674, 7.725], [2.973, 6.073, 6.289], [8.116, 2.613, 7.101], [3.692, 1.853, 5.366], [1.612, 1.599, 12.111], [1.597, 4.389, 9.37], [9.042, 3.619, 7.949], [3.614, 4.779, 5.466], [7.008, 1.477, 5.166], [4.728, 5.352, 11.388], [8.846, 6.849, 5.424], [4.266, 2.769, 12.334], [7.836, 5.382, 13.465], [8.65, 8.45, 7.575], [5.913, 5.393, 8.682], [3.764, 0.564, 9.345], [9.41, 9.331, 11.881], [7.97, 2.954, 10.743], [3.312, 4.13, 15.407], [6.05, 5.253, 10.375], [9.579, 6.704, 11.794], [3.782, 4.902, 14.007], [7.038, 2.917, 5.935], [7.597, 9.533, 9.869], [1.665, 5.462, 7.04], [6.588, 3.771, 10.641], [0.583, 6.104, 22.828], [9.462, 7.875, 17.112], [2.88, 4.382, 18.73], [8.224, 7.846, 20.819], [5.503, 0.85, 21.014], [6.855, 2.437, 15.054], [8.268, 2.594, 22.774], [4.145, 9.564, 19.219], [0.578, 2.604, 22.833], [5.43, 9.531, 17.501], [2.8, 7.962, 18.691], [0.297, 6.38, 16.962], [5.554, 6.128, 17.678], [0.576, 9.607, 22.834], [6.976, 4.345, 22.401], [8.124, 7.818, 18.664], [1.653, 9.778, 18.808], [6.587, 4.263, 17.462], [1.509, 8.013, 17.188], [6.961, 6.113, 19.1], [8.224, 4.343, 20.816], [8.268, 9.59, 22.78], [5.503, 4.35, 21.011], [1.726, 7.856, 22.405], [0.253, 0.852, 21.017], [2.704, 0.984, 18.575], [2.974, 7.861, 20.818], [4.062, 0.599, 17.191], [9.471, 9.578, 19.148], [8.224, 0.842, 20.821], [5.503, 7.853, 21.013], [9.005, 2.578, 19.054], [0.384, 2.831, 16.608], [0.251, 7.855, 21.018], [4.388, 2.601, 21.3], [6.974, 7.846, 22.404], [6.718, 7.658, 17.124], [6.672, 1.15, 17.535], [1.724, 0.855, 22.408], [8.273, 6.09, 22.774], [9.639, 2.599, 21.303], [3.918, 2.65, 15.444], [5.827, 2.598, 22.828], [3.019, 9.606, 22.779], [1.678, 5.939, 18.454], [4.169, 2.684, 19.019], [8.284, 4.491, 18.656], [0.288, 9.644, 17.177], [7.581, 0.68, 15.565], [3.017, 8.498, 14.577], [4.259, 7.829, 17.304], [8.185, 0.667, 18.76], [2.974, 4.353, 20.815], [3.024, 6.105, 22.769], [3.021, 2.608, 22.777], [9.641, 6.099, 21.302], [9.077, 0.389, 16.939], [0.837, 6.748, 15.097], [4.188, 6.067, 19.2], [9.637, 9.602, 21.306], [6.972, 0.845, 22.406], [6.919, 9.512, 18.894], [5.83, 6.099, 22.825], [4.391, 6.102, 21.297], [9.455, 6.135, 19.136], [0.253, 4.35, 21.017], [9.716, 2.418, 15.066], [1.256, 0.997, 16.928], [1.728, 4.352, 22.403], [4.386, 9.602, 21.304], [5.826, 9.598, 22.832], [2.974, 0.859, 20.822], [7.546, 1.463, 10.408], [0.13, 0.649, 13.48], [0.27, 4.603, 11.214], [3.187, 0.314, 15.065], [8.498, 10.307, 14.043], [1.591, 2.893, 18.466], [9.719, 4.498, 17.114], [1.709, 4.045, 15.747], [0.55, 1.945, 9.8], [2.286, 6.526, 9.377], [5.151, 8.158, 14.328], [6.067, 9.929, 15.599], [5.318, 2.588, 16.959], [8.288, 3.501, 14.03]]}, "structure_after_r2SCAN": {"cell_angstrom": [10.5, 10.5, 28.0], "elements": "O O Si O O Si O O O O Si Si O Si O O Si Si Si O Si O O O Si Si O O O O Si Si O O O O Si O O O O O Si O Si Si O Si O O O O Si O O O O O O O O Si O Si Si Si O O Si O O O O O Hf O O O O O O Hf Hf Hf Hf O Hf Hf O O O O O O O Hf O Hf O O O O O O Hf O Hf Hf O O Hf O Hf O O O O O Hf Hf Hf O O Hf O O O Hf O O O Hf Hf O O Hf O O O O Hf Hf O O O Na Na Na O O O O Na Na Na O In In", "tags": "10011100110111100111001010010100011010000001010000110001011001111111010121122121211112211111222221211221122211222122111111112222111221221211222211111111111111", "positions_angstrom": [[9.066, 3.225, 12.066], [4.109, 6.675, 7.295], [1.584, 4.051, 7.818], [7.779, 8.0, 13.099], [7.06, 6.467, 11.029], [3.123, 2.22, 11.689], [2.352, 7.379, 5.541], [8.678, 5.124, 7.435], [3.192, 1.8, 10.085], [9.003, 3.472, 9.543], [1.629, 8.667, 6.262], [8.091, 6.591, 12.319], [1.163, 8.146, 12.704], [1.362, 9.37, 9.23], [6.853, 10.142, 12.151], [1.655, 8.47, 7.888], [7.398, 9.168, 8.351], [1.851, 8.21, 14.215], [8.268, 9.501, 12.689], [4.394, 4.978, 16.528], [3.836, 0.393, 6.12], [2.869, 3.189, 7.35], [2.477, 3.799, 11.863], [0.127, 3.354, 7.654], [3.97, 4.337, 12.316], [7.943, 5.652, 6.071], [7.91, 9.407, 5.251], [0.443, 0.102, 9.105], [6.96, 10.434, 7.431], [0.837, 8.096, 10.174], [5.672, 6.67, 7.714], [6.789, 10.482, 5.81], [5.194, 10.15, 5.57], [2.926, 9.69, 9.695], [1.078, 9.486, 14.947], [5.534, 3.272, 6.476], [10.557, 8.074, 11.586], [0.074, 8.82, 5.774], [6.182, 8.06, 8.41], [6.534, 6.389, 6.383], [7.602, 4.289, 5.198], [2.514, 9.981, 5.868], [3.943, 3.288, 6.12], [5.284, 0.275, 10.037], [9.007, 8.393, 5.977], [6.757, 0.203, 10.637], [3.984, 0.674, 7.725], [2.973, 6.073, 6.289], [8.116, 2.613, 7.101], [3.692, 1.853, 5.366], [2.389, 1.176, 12.582], [1.635, 4.396, 9.367], [9.042, 3.619, 7.949], [3.614, 4.779, 5.466], [7.008, 1.477, 5.166], [4.657, 5.361, 11.215], [8.846, 6.849, 5.424], [4.602, 2.822, 12.183], [7.893, 5.475, 13.431], [8.65, 8.45, 7.575], [5.913, 5.393, 8.682], [3.827, 0.485, 9.346], [9.504, 9.302, 11.656], [8.085, 3.045, 10.817], [3.554, 4.239, 15.287], [6.081, 5.332, 10.371], [9.632, 6.691, 11.708], [3.865, 4.95, 13.826], [7.038, 2.917, 5.935], [7.656, 9.63, 9.826], [1.665, 5.462, 7.04], [6.75, 3.931, 10.729], [1.194, 6.199, 22.494], [10.017, 7.909, 16.832], [3.382, 4.458, 18.418], [8.835, 7.941, 20.485], [6.114, 0.945, 20.68], [7.12, 2.542, 14.818], [8.879, 2.689, 22.44], [4.722, 9.648, 18.898], [1.189, 2.7, 22.499], [5.964, 9.588, 17.179], [3.352, 8.016, 18.372], [0.854, 6.376, 16.696], [6.074, 6.219, 17.324], [1.187, 9.702, 22.5], [7.587, 4.44, 22.067], [8.67, 7.897, 18.332], [2.227, 9.818, 18.527], [7.062, 4.36, 17.13], [2.05, 8.047, 16.888], [7.48, 6.219, 18.774], [8.835, 4.438, 20.482], [8.879, 9.686, 22.445], [6.114, 4.445, 20.677], [2.337, 7.951, 22.071], [0.864, 0.947, 20.683], [3.244, 1.043, 18.277], [3.585, 7.956, 20.484], [4.581, 0.66, 16.87], [10.035, 9.656, 18.841], [8.835, 0.937, 20.487], [6.114, 7.948, 20.679], [9.723, 2.666, 18.512], [0.642, 2.83, 16.727], [0.862, 7.95, 20.684], [4.999, 2.696, 20.966], [7.585, 7.941, 22.07], [7.252, 7.756, 16.821], [7.215, 1.346, 17.297], [2.335, 0.95, 22.074], [8.884, 6.185, 22.44], [10.25, 2.694, 20.968], [4.121, 2.75, 15.294], [6.438, 2.693, 22.494], [3.63, 9.702, 22.444], [2.206, 6.046, 18.265], [4.715, 2.782, 18.677], [8.746, 4.623, 18.339], [0.813, 9.662, 16.945], [8.082, 0.877, 15.335], [3.39, 8.52, 14.127], [4.78, 7.921, 16.954], [8.703, 0.723, 18.446], [3.586, 4.448, 20.481], [3.635, 6.2, 22.435], [3.632, 2.703, 22.443], [10.252, 6.194, 20.968], [9.578, 0.399, 16.664], [1.312, 6.759, 14.824], [4.75, 6.153, 18.872], [10.248, 9.697, 20.971], [7.584, 0.94, 22.071], [7.473, 9.604, 18.57], [6.442, 6.194, 22.491], [5.002, 6.197, 20.962], [9.987, 6.21, 18.838], [0.864, 4.445, 20.683], [9.945, 2.487, 15.088], [1.69, 1.087, 16.738], [2.34, 4.448, 22.069], [4.998, 9.697, 20.97], [6.437, 9.693, 22.498], [3.585, 0.954, 20.488], [7.583, 1.557, 10.568], [0.504, 0.66, 13.488], [0.415, 4.685, 11.232], [3.376, 0.44, 14.668], [8.882, 10.505, 13.753], [2.092, 2.937, 18.352], [10.059, 4.677, 16.788], [2.01, 4.238, 15.887], [0.754, 2.105, 9.704], [2.345, 6.538, 9.298], [5.514, 8.566, 13.857], [6.628, 10.063, 15.331], [5.746, 2.661, 16.598], [8.628, 3.717, 14.057]]}, "run_times": ["melt and quench of 2 cells with the learned potential PET-MAD, 64 runs (158 atoms): 2,750 to 7,012 s each on 4 vCPUs (AMD EPYC, Intel Xeon).", "r²SCAN relaxation, 126 runs (158 atoms): 117 to 786 s each on 16 vCPUs (AMD EPYC, Intel Xeon).", "HSE06 single point, 4 runs (158 atoms): 365 to 646 s each on 16 vCPUs (AMD EPYC)."]}